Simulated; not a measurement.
{"step": "Ti(NH)Cl* → Ti(NH)* + Cl*", "face": "TiN(100)", "about": "Part of a network of reactions for the thermal atomic layer deposition of TiN on itself. The slab was cut from the crystal at rev-vdW-DF2's lattice (a = 4.230 Å), and is 6.4 Å thick, with its lowest 50% of atoms held and N and Ti outermost. In rev-vdW-DF2 it had the lowest surface energy of 6 endings with the film's own formula, of 6 low-index faces that aren't polar, each in its smallest cell. In rev-vdW-DF2's tests of this slab with Cl, CO and an adatom, a finer k-mesh than the energies' moved an energy of adsorption by up to 0.03 eV (1.4%), a wider cell (where the site was the same) by 0.010 eV (0.5%), and more held layers by 0.12 eV (6.2%), where the percentages are of those energies' mean size. Its low work function can bring the program's warning of density in the vacuum, but 7.5 Å more vacuum moved the energies of NH₃, NH₂ and Br by under 0.001 eV (0.1% of their binding). Vibrations are taken on a rigid slab, so by the reduced mass the stretch of a bond to one of its N, other than H's, can be a quarter or more too low.", "method": "Plane-wave PAW DFT in our DFT code. rev-vdW-DF2 made the structures and vibrations, from starts that learned potentials proposed, and r²SCAN+rVV10, optB88-vdW and RPBE are single points on those structures. optB88-vdW is close kin to rev-vdW-DF2, so their agreement shows little, and RPBE has no dispersion, so it binds large fragments too weakly. A star marks what is adsorbed. Each fragment is alone in its cell on a clean face, where a film that grows is crowded and rough. Energies are electronic, with no zero-point energy unless they say so. The slab is Ti48N48, with its lowest 48 atoms held, in a cell of 1.07 nm² by 22.5 Å, with a dipole correction. Its k-mesh is 2×2 shifted for structures and 3×3 for energies, which are extrapolated from a Gaussian smearing of 0.2 eV. Each energy had a search for lower electronic states. rev-vdW-DF2's also tested for a magnet, and the other methods have spin only where it found one. Wavenumbers are with the slab held still, so by the reduced mass the stretch of a bond to one of its atoms is too low, by up to about half where that atom is much the lighter. Reactants and products are each at their lowest found, and apart, from runs that aren't among those timed here. Atoms count as bonded within 1.22 times the sum of their covalent radii plus 0.1 Å, and hollows of different stacking aren't told apart.", "search": "The learned potential PET-MAD began 18 scans and 40 guesses with the bonds half made, and refined the lowest, which it also tried at 24 other places. Another learned potential climbed from 32 copies of the lowest tops. DFT tried 1 of the lowest paths, and a lower one may exist. Moves between sites and conformers are taken to be faster than the step. One calculator jumped between all these structures, which is the likely cause of any warning on its trajectory's energy.", "known_errors": ["Against 15 barriers of small molecules on Ru, Rh, Ir and NiAl, derived from measurements (three are those of functionals that match molecular beams, one of them RPBE), the mean absolute error was 0.41 eV (46% of the mean size) in rev-vdW-DF2, 0.50 (55%) in r²SCAN+rVV10, 0.35 (39%) in optB88-vdW and 0.16 (18%) in RPBE. On average rev-vdW-DF2 put the 7 from the gas 0.56 eV (77%) too low, the 5 splittings on the surface 0.29 eV (31%) too low and the 3 recombinations 0.28 eV (22%) too high. In rev-vdW-DF2, 29 differences between them of over 0.2 eV (0.87 on average) were 58% off, and 86% had the right sign. So rev-vdW-DF2 missed our pass mark (0.2 eV and 25%, with differences under 50% off and 85% right in sign). RPBE met it. Trends between faces are barely tested. No measured case had a halogen, a precursor or a large ligand, or was on Mo or a silicide.", "In all 26 whole reactions that were checked against tabulated enthalpies (of metal halides, carbonyls and RuO₄), all four methods put the way from the gaseous precursor to the film too far uphill, by a mean 1.6 to 1.9 eV a molecule (47% to 57% of the mean size). Their spread doesn't show this error, and how it's shared among the steps is unknown.", "A random 162 steps were searched again on PET-MAD alone, about three times as hard and from another seed. In rev-vdW-DF2 its top was over 0.1 eV lower (about 14% of a typical barrier) in 24, and that much higher in 11. Only 10 of the lower ones were converged saddles that lead to the products, and those were at most 0.5 eV lower.", "As a test of the program alone, VASP made r²SCAN+rVV10 single points on the same structures for 1099 steps of smaller fragments without spin. Its barriers differed from our DFT code's by a mean 0.004 eV (0.6% of their mean size), and by at most 0.03."], "outcome": "The top is a saddle that was converged on DFT's forces, with a negative curvature along its mode. DFT relaxations from its two sides gave the structures before and after it. Those could stop at 0.05 eV/Å, so either may be a shelf and no true minimum.", "top_above_the_reactants_eV": {"rev-vdW-DF2": 1.47, "r²SCAN+rVV10": 1.54, "optB88-vdW": 1.45, "RPBE": 1.45, "range": "0.09 eV, 6% of their mean size (0.09 eV without RPBE)"}, "reaction_energy_eV": {"rev-vdW-DF2": 1.45, "r²SCAN+rVV10": 1.53, "optB88-vdW": 1.44, "RPBE": 1.39, "range": "0.14 eV, 10% of their mean size (0.09 eV without RPBE)", "signs": "agree"}, "rates": {"about": "By transition-state theory, at kT/h over the highest in free energy of the top and the two sides, with no tunnelling, diffusion or count of equivalent paths. Where two fragments meet, a constant is per site, and is to be multiplied by both coverages. The adsorbate's atoms vibrate harmonically on a rigid slab, with imaginary modes and those under 50 cm⁻¹ raised to that, which understates the entropy of what is loosely bound.", "°C": [200, 300, 400], "forward": {"rev-vdW-DF2_zero_point_change_to_the_top_eV": -0.03, "rev-vdW-DF2_prefactor_over_the_top_at_300_°C_per_s": "4.2e+12", "log10_rate_constant_per_s": {"rev-vdW-DF2": [-2.7, 0.0, 1.9], "r²SCAN+rVV10": [-3.6, -0.7, 1.3], "optB88-vdW": [-2.6, 0.1, 2.0], "RPBE": [-2.6, 0.1, 2.0], "range": [1.0, 0.8, 0.7], "range_without_RPBE": [1.0, 0.8, 0.7]}}, "backward": {"rev-vdW-DF2_zero_point_change_to_the_top_eV": 0.01, "rev-vdW-DF2_prefactor_over_the_top_at_300_°C_per_s": "1.1e+12", "log10_rate_constant_per_s": {"rev-vdW-DF2": [11.9, 11.9, 11.9], "r²SCAN+rVV10": [11.8, 11.8, 11.9], "optB88-vdW": [11.9, 11.9, 11.9], "RPBE": [11.4, 11.5, 11.5], "range": [0.5, 0.4, 0.4], "range_without_RPBE": [0.1, 0.1, 0.0]}}}, "in_rev-vdW-DF2": {"apart": {"Ti(NH)Cl*": "Ti to 1 N and 4 Ti; Cl to 1 Ti; N to 1 Ti", "Ti(NH)*": "Ti to 1 N and 4 Ti; N to 1 Ti", "Cl*": "Cl to 1 Ti"}, "along_the_path": {"before": {"eV_against_the_top_on_the_structures_mesh": -1.49, "parting_Ti1–Cl2_Å": 2.35, "bonded": "Ti to 1 N and 4 Ti; Cl to 1 Ti; N to 1 Ti"}, "top": {"eV_against_the_top_on_the_structures_mesh": 0.0, "parting_Ti1–Cl2_Å": 3.84, "bonded": "Ti to 1 N and 4 Ti; Cl to 1 Ti; N to 1 Ti"}, "after": {"eV_against_the_top_on_the_structures_mesh": -0.08, "parting_Ti1–Cl2_Å": 4.77, "bonded": "Ti to 1 N and 4 Ti; Cl to 1 Ti; N to 1 Ti"}}, "at_the_top": {"bonds_to_the_slab_Å": {"Ti1–N(s)": [1.9], "Ti1–Ti(s)": [2.85, 2.88, 3.04, 3.11], "Cl2–Ti(s)": [2.54], "N3–Ti(s)": [2.05]}, "own_bonds_Å": {"Ti1–N3": 1.81, "N3–H4": 1.02}, "bader_charge_e": -0.55, "bader_charges_e": {"Ti1": 1.14, "Cl2": -0.74, "N3": -1.33, "H4": 0.38}, "work_function_eV": {"clean": 3.17, "with_it": 3.77}, "d_band_centre_of_the_bonded_atoms_when_clean_eV": 0.79, "largest_move_of_a_slab_atom_Å": 0.23, "wavenumbers_cm-1": "61i 87 103 142 173 196 286 310 376 502 725 3421", "structure_Å": "Ti1 0.00 0.00 1.93; Cl2 2.03 -3.23 2.38; N3 -0.48 1.74 2.09; H4 -0.62 2.46 2.80; Ti(s) 0.29 -2.22 -0.12; Ti(s) -0.59 2.08 0.07; Ti(s) 2.01 0.39 -0.10; Ti(s) -2.31 -0.50 -0.08; N(s) -0.15 -0.07 0.04; Ti(s) 2.74 -3.77 0.00"}}, "run_times": ["a search for a fragment's poses with the learned potential PET-MAD (100 atoms): 559 s on 16 vCPUs (Intel Xeon).", "a search for a step's saddles with the learned potential PET-MAD (100 atoms): 328 s on 16 vCPUs (Intel Xeon).", "rev-vdW-DF2 search for a saddle and its ends in our DFT code, with the learned potential PET-MAD choosing the steps (100 atoms): 442 s on 16 vCPUs (Intel Xeon).", "rev-vdW-DF2 relaxation of a slab in our DFT code (96 atoms): 72 s on 16 vCPUs (Intel Xeon).", "rev-vdW-DF2 single point on a slab in our DFT code, with a search for lower electronic states, 3 runs (96 to 100 atoms): 50 to 360 s each on 16 vCPUs (AMD EPYC, Intel Xeon).", "r²SCAN+rVV10 single point on a slab in our DFT code, with a search for lower electronic states, 2 runs (96 to 100 atoms): 131 to 471 s each on 16 vCPUs (AMD EPYC, Intel Xeon).", "optB88-vdW single point on a slab in our DFT code, with a search for lower electronic states, 2 runs (96 to 100 atoms): 62 to 105 s each on 16 vCPUs (AMD EPYC, Intel Xeon).", "RPBE single point on a slab in our DFT code, with a search for lower electronic states, 2 runs (96 to 100 atoms): 35 to 47 s each on 16 vCPUs (AMD EPYC, Intel Xeon).", "searches for saddles and their ends with a learned potential, and not DFT (100 atoms): 23 s on one shared H100.", "rev-vdW-DF2 force constants of an adsorbate by finite differences in our DFT code (100 atoms): 359 s on 16 vCPUs (AMD EPYC)."]}